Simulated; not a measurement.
{"what": "Modifying a surface, as before an etch: OH replaced by Cl, on a rearranged form of amorphous Ta₂O₅ with OH", "coverage": "1 exchange in the cell, which is 0.8 per nm²", "series": "The coverage changes, through 1, 2, 3 and 4 in the cell.", "method": "Plane-wave PAW DFT in our DFT code, with a smooth cutoff centred on 570 eV, a Γ-centred 2×2 mesh, a dipole correction, and Gaussian smearing of 0.02 eV, extrapolated to zero. Slabs and gases were relaxed in r²SCAN+rVV10. RPBE, rev-vdW-DF2 and HSE06 are single points on the r²SCAN+rVV10 structures and lattice, and of those only rev-vdW-DF2 has dispersion. The cell keeps the untreated lattice, so a modified layer can be strained. Energies have no zero-point, thermal or spin–orbit terms, and none is a barrier. Each slab's energy had a search for lower electronic states, spin-polarised ones included (a lighter one in HSE06). Each gas is the lowest of a few shapes, in each functional's own lowest spin, which needn't be the measured ground state.", "starting_surface": "Ta₂₄H₁₂O₆₆, over 127.0 Å². The slab was cut from a glass that the learned potential PET-MAD-S 1.6 quenched from the melt, and that r²SCAN+rVV10 relaxed to zero stress. Its lower part is held, and carries three split water molecules. That potential placed the water, and annealed the slab, and r²SCAN+rVV10 then chose among several forms. This is one patch of 1.3 nm² of one glass, whose sites differ from each other and from other patches'. All that, and any count in its name, describes the surface as it was first made. A further search with nothing added, on learned potentials and then in DFT, found a rearranged form, which is the start here. Its energy against the first, in eV a cell, is -1.00 in r²SCAN+rVV10, -0.46 in RPBE and -0.94 in rev-vdW-DF2. Back bonds broken: 5 Ta–O. New ones: 2 Ta–O. It has 2 fewer OH and 1 more H₂O. Some H has gone into the slab, down to 3.2 Å under the first form's top cation. Atoms other than H, N, O, S and halogens that lie over 1.2 Å from the first places that they best match: 1 Ta (up to 2.4 Å). A real surface needn't have this form.", "search": "Basin hopping with short anneals, on the learned potentials PET-MAD-XS and PET-MAD-S (1.6), which have no spin, tried 4,854 structures, with the added atoms on the surface, in its bonds and beneath it. The lowest from a search that began on the surface as it was first made was a start and a candidate too. The lowest structures at a neighbouring coverage (after a further search) and with other added elements were also tried here, first on a learned potential. The surface's own atoms could move, but none was added or lost beyond the exchange, which fixes only the net composition. A structure didn't count if a molecule had come off (but for a hydride that hydrogen bonds hold), if two like added atoms had bonded, if one lay among the held atoms, or if it stood over 6 Å above the starting top. DFT calculated 17 of them and relaxed 13, with PET-MAD-S choosing the optimiser's steps. The lowest in this cell needn't be the real surface's form, nor one that it can reach.", "known_errors": "This surface's values haven't been checked against measurements. On elemental metals, r²SCAN+rVV10 overbound 14 measured adatoms by a mean 12% of their bonds (0.41 eV), and RPBE erred by 5%. Against nine measured enthalpies of reactions among main-group gases, the bare electronic energies were off by a mean 2% (0.16 eV) in r²SCAN+rVV10, 8% in RPBE, 5% in rev-vdW-DF2 and 2% in HSE06. Against four of tungsten's fluorides, which also lack spin–orbit coupling, r²SCAN+rVV10 overbound by a mean 7% (0.9 eV). Removal energies haven't been checked against measurements, and aren't etch rates. They can jump by several eV between coverages, with how well the hole heals. Of about 1,600 whose remaining atoms another calculation also reached, a fifth were over 10% lower with the rest in its lowest known form. RPBE's removal energies can be far below the others'. In one test each on Si, TiN and HfO₂, relaxing the slabs in RPBE at its own volume raised them by 1, 5 and 19% (up to 0.65 eV), which closed under a fifth of that difference. A second search, twice as hard and from another seed, ended over 0.05 eV a cell above or below the first in 3 of 78 plain overlayers, and in 33 of 76 rebuilt layers. Those 33 differed by a median 3% of the mean reaction energy (0.04 eV), and four by over 10%. On the same structures and one k-point, VASP differed from our DFT code by a mean 0.7% in both 173 reaction energies (0.01 eV) and 100 removal energies (0.03 eV).", "lowest_structure_in_r²SCAN+rVV10": "The added atoms lie on the surface, and break none of its back bonds.", "reaction_energies_eV (negative is downhill)": [{"reaction": "OH(surface) + HCl(g) → Cl(surface) + H₂O(g)", "mean_from_the_starting_surface": {"r²SCAN+rVV10": -0.26, "RPBE": -0.25, "rev-vdW-DF2": -0.24, "HSE06": -0.27}, "methods_on_its_sign": "they agree"}, {"reaction": "OH(surface) + 1/2 Cl₂(g) → Cl(surface) + 1/2 O₂(g) + 1/2 H₂(g)", "mean_from_the_starting_surface": {"r²SCAN+rVV10": 1.27, "RPBE": 1.21, "rev-vdW-DF2": 1.32, "HSE06": 1.37}, "methods_on_its_sign": "they agree"}], "the_modified_layer": {"about": "All in r²SCAN+rVV10, as means over each group. For the surface's own atoms, two numbers are the values before and after the modification. Bonds are judged by distance. A back bond joins two of the starting surface's atoms, other than H and terminal groups, and counts as broken once it's 25% longer or another atom has gone into it. ICOHP (more negative for a stronger covalent bond, and not a bond energy) and the bond order ICOBI come from our DFT code's own, still provisional projection, and compare only between bonds of the same elements. Bader's charges are left out where their basins are in doubt. Löwdin's depend on the projection, and show only trends.", "added_atoms": [{"atoms": "1 Cl, bonded to 1 Ta", "height_over_those_Å": 1.7, "Bader_charge_e": -0.65, "Löwdin_charge_e": -0.39, "Cl–Ta": {"length_Å": 2.413, "ICOHP_eV": -4.5, "ICOBI": 0.7}}], "lowest_and_highest_added_atom_over_the_starting_top_Å": [-2.59, -2.59], "mean_distance_to_the_nearest_like_added_atom_Å": {"Cl": 11.13}, "the_surface's_atoms": [{"atoms": "1 Ta, bonded to 1 Cl of the added atoms", "rise_Å": -0.07, "Bader_charge_e": [3.05, 2.98], "change_of_Löwdin_charge_e": -0.08, "back_bonds_an_atom": {"before": 5.0, "kept": 5.0}, "kept_back_bonds": {"to": "O", "length_Å": [2.019, 1.987], "ICOHP_eV": [-5.79, -6.24], "ICOBI": [0.698, 0.777]}}], "broken_back_bonds_in_the_cell": 0}, "levels_eV": {"about": "The edges are the highest filled and lowest empty levels on the mesh, from the vacuum over the top face. The whole slab's are often states of its untreated back, so the upper half's take only levels with a third or more of their weight above about the starting slab's middle, and can jump by 1 eV or more as a level crosses that share. They are a thin slab's, which may be surface states, and aren't the bulk's ionisation energy or electron affinity.", "edges": {"r²SCAN+rVV10": {"before": {"whole_slab": [-7.5, -3.76], "upper_half": [-7.5, -3.62]}, "after": {"whole_slab": [-7.46, -3.76], "upper_half": [-7.46, -3.6]}}, "HSE06": {"before": {"whole_slab": [-8.31, -3.5], "upper_half": [-8.31, -3.35]}, "after": {"whole_slab": [-8.25, -3.5], "upper_half": [-8.25, -3.31]}}}, "rise_of_the_vacuum_level_over_the_held_atoms'_potential": {"r²SCAN+rVV10": -0.02, "RPBE": -0.01, "rev-vdW-DF2": -0.02, "HSE06": -0.02}}, "other_structures": {"others_that_r²SCAN+rVV10_relaxed_to_within_0.01_to_0.2_eV_a_cell": 3, "some_with_other_sites_or_bonds (which needn't be the next lowest)": [{"r²SCAN+rVV10_energy_above_this_one_eV_a_cell": 0.34, "added_atoms": "1 Cl bonded to 1 Ta, with at least one of those over 0.6 Å above it. Broken bonds of the surface's own: 0."}]}, "structure": {"about": "Relaxed in r²SCAN+rVV10, in Cartesian Å, and without its 63 deepest atoms.", "cell": [[11.128, 0.0, 0.0], [-0.443, 11.412, 0.0], [0.0, 0.0, 32.0]], "added": ["Cl 0.82 11.18 11.96"], "others": ["H 6.92 10.88 14.65", "H 3.97 0.30 14.19", "O 4.90 0.09 14.09", "O 6.96 10.65 13.72", "H 8.30 11.00 12.78", "Ta 5.41 10.91 12.55", "O 4.59 9.10 12.46", "H 9.75 11.25 12.06", "O 8.78 11.26 11.95", "O 6.61 1.25 11.87", "O 5.69 6.81 11.41", "O 4.30 0.00 11.40", "O 8.45 6.01 11.25", "O 6.53 10.12 11.09", "O 0.25 6.67 11.00", "O 6.57 4.00 10.97", "Ta 4.19 8.04 10.97", "O 3.03 6.44 10.94", "O 8.96 8.74 10.84", "O 2.60 9.07 10.62", "O 9.13 2.87 10.56", "Ta 7.18 2.20 10.40", "Ta 6.76 5.74 10.39", "Ta 2.52 10.93 10.26", "Ta 9.65 7.11 10.22", "Ta 8.07 10.35 10.10", "Ta 1.58 5.79 9.97", "O 0.84 3.91 9.92", "O 2.53 1.40 9.74", "O 9.86 11.08 9.63", "O 7.84 0.67 9.49", "O 4.87 8.60 9.33", "O 5.63 2.28 9.22", "O 10.08 5.39 9.15", "Ta 10.02 3.56 9.10", "O 3.05 4.40 9.08", "O 7.84 6.85 8.99"]}, "run_times": ["r²SCAN+rVV10 relaxation of the starting surface in our DFT code, with other functionals' single points, 2 runs (102 atoms): 768 to 1,795 s each on 16 vCPUs (AMD EPYC, AMD EPYC 9755).", "r²SCAN+rVV10 relaxations of a gas in our DFT code, with other functionals' single points, 5 runs (2 to 3 atoms): 29 to 800 s each on 8 vCPUs (AMD EPYC).", "r²SCAN+rVV10 relaxations with the treatment undone, in our DFT code (102 atoms): 1,117 s on 16 vCPUs (AMD EPYC 9755).", "HSE06 single points in our DFT code, from r²SCAN+rVV10's states, 2 runs (101 to 102 atoms): 61 to 68 s each on one H100.", "basin hopping on the learned potentials PET-MAD-XS and PET-MAD-S (1.6), 3 runs (101 atoms): 802 to 893 s each on 16 vCPUs (AMD EPYC, Intel Xeon).", "r²SCAN+rVV10 relaxations of a coverage's candidates in our DFT code, with other functionals' single points (101 atoms): 7,229 s on 16 vCPUs (AMD EPYC 9755).", "relaxations with a learned potential, and not DFT, 5 runs (101 atoms): 2 to 4 s each on one shared H100.", "a look for atoms to remove, on the learned potential PET-MAD-S (1.6): 1 s on 16 vCPUs (AMD EPYC 9755)."]}